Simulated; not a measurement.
{"formula": "Ba2Ag4ZnIn3", "space_group": "P-4m2", "property": "electric field gradients and quadrupole couplings", "method": {"name": "r²SCAN", "program": "dft", "known_error": "In our tests on 74 crystals, 83 quadrupole couplings of various elements lay typically 10% from the measured ones, and within 25% four times in five, though small ones can be far off."}, "notes": ["The gradients are for atoms at rest. Vzz is the tensor's principal value of largest size. A coupling is the size of eQVzz/h, for the isotope's tabulated quadrupole moment Q (Stone, IAEA, INDC(NDS)-0833, 2021). A site's number counts its element's sites in the structure's order.", "Spin–orbit coupling is left out, which can move the gradients at and beside In. In our tests it moved some heavy elements' by next to nothing, and Bi's in Bi₂Se₃ by over half."], "caution": "Some of these results are doubtful; see the notes after them.", "structure": {"cell": {"a": 4.927, "c": 10.821}, "sites": [["Ba", "2g", 0, 0.5, 0.2519], ["Ag", "1a", 0, 0, 0], ["Ag", "1b", 0.5, 0.5, 0], ["Ag", "2g", 0, 0.5, 0.6183], ["Zn", "1c", 0.5, 0.5, 0.5], ["In", "1d", 0, 0, 0.5], ["In", "2g", 0, 0.5, 0.8765]], "relaxed_in": "r²SCAN", "starting_structure": "a calculated one from the Alexandria database"}, "values": {"sites": {"Ba": {"Vzz_1e21_V_per_m2": -1.91, "asymmetry": 0.49, "isotope": "137Ba", "quadrupole_coupling_size_MHz": 10.9, "highest_NQR_line_MHz": 5.66}, "Ag1": {"Vzz_1e21_V_per_m2": 5.3, "asymmetry": 0.0}, "Ag2": {"Vzz_1e21_V_per_m2": 3.86, "asymmetry": 0.0}, "Ag3": {"Vzz_1e21_V_per_m2": 4.29, "asymmetry": 0.59}, "Zn": {"Vzz_1e21_V_per_m2": 4.48, "asymmetry": 0.0, "isotope": "67Zn", "quadrupole_coupling_size_MHz": 13.2, "highest_NQR_line_MHz": 3.97}, "In1": {"Vzz_1e21_V_per_m2": -1.18, "asymmetry": 0.0, "Vzz_axis": "along c", "isotope": "115In", "quadrupole_coupling_size_MHz": 22.1, "highest_NQR_line_MHz": 3.68}, "In2": {"Vzz_1e21_V_per_m2": -0.73, "asymmetry": 0.04, "Vzz_axis": "at right angles to c", "isotope": "115In", "quadrupole_coupling_size_MHz": 13.7, "highest_NQR_line_MHz": 2.28}}}, "ground_state": {"method": "r²SCAN", "program": "dft", "energy_above_hull_meV_per_atom": 64, "magnetic_order": "none"}, "notes_on_the_results": {"notes": ["At In1, a coarser mesh of k-points changes the gradient by 8%.", "At In2, a coarser mesh of k-points changes the gradient by 14%.", "By Löwdin's projections, In1's p orbital along the axis of Vzz holds 0.81 electrons, and the two across it 0.89 each on average; In2's p orbital along the axis of Vzz holds 0.83 electrons, and the two across it 0.81 each on average. These counts move charge from anions to cations, so they compare only between sites with like neighbours, and to about 0.03 electron. In our tests an imbalance of under 0.2 electron followed the gradient poorly.", "At Ba, Ag1, Ag2, Ag3 and Zn, a coarser mesh of k-points may change the gradient by up to a quarter, or by 0.04 × 10²¹ V/m² where it is small."]}, "run_times": {"this_property": ["r²SCAN single point with electric field gradients, 2 runs (10 atoms): 18 s (726 k-points) and 37 s (1,440 k-points) on 16 vCPUs (Intel Xeon).", "r²SCAN single point (10 atoms, 384 k-points): 31 s on 4 vCPUs (AMD EPYC).", "Together these used 17 vCPU-minutes."]}}